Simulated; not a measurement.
{"formula": "TlCeIn2I6", "space_group": "R3", "property": "relaxed structure and formation energy", "method": {"name": "r²SCAN+U (U = 1 eV on Ce)", "program": "dft", "known_error": "On oxides and halides of Ce and uranium in our tests, it missed measured formation enthalpies by 0.04 eV per atom on average."}, "notes": ["A learned potential took the relaxation's first steps, and DFT finished it. No distortion of lower symmetry was looked for, except any that an order of spins or orbitals brings, so the crystal may be unstable against one.", "The values with spin–orbit coupling rest on a further run, with no atom moved and the spins started along c. All the others leave it out.", "The hull is built from a list of measured and predicted phases of these elements, in the same method. Most of those were relaxed by a learned potential and then loosely by DFT, which in a few left the potential's cell as it was.", "The energies of the metals with a U, and of O₂, F₂ and Cl₂, each have a shift that is fitted to measured formation enthalpies.", "A label such as In1 counts that element's sites, in the structure's order.", "Our list of phases has no other structure of this formula, so none was compared.", "The electrons with a U may settle in several states, and this is the lowest that a search found in this cell. The moment on Ce is the spin alone, without the orbital moment, which opposes the spin and is usually larger.", "The formation energy isn't corrected for spin–orbit coupling.", "In our tests on UO₂, CeO₂ and CeF₃, the gap in r²SCAN+U was about 1 to 3 eV too narrow (against the measured gaps in Chen and Kaltsoyannis, J. Phys. Chem. C 126, 11426, 2022; Lukens et al., Chemical Science, 2023; and Itoh et al., Journal of Luminescence, 2009).", "r²SCAN+U can choose the wrong magnetic order, or give one to a crystal that really has none."], "caution": "Some of these results are doubtful; see the notes after them.", "values": {"formation_energy_eV_per_atom": -1.033, "energy_above_hull_meV_per_atom": 39, "band_gap_eV": 1.67, "gap_is_direct": false, "least_direct_gap_eV": 1.71, "density_g_per_cm3": 4.59, "volume_Å3_per_atom": 48.28, "magnetic_order": "ferromagnetic", "kind_of_order_is_decided_in_this_method": false, "net_moment_μB_per_formula_unit": 1.0, "band_gap_with_spin_orbit_eV": 1.61, "dimensions_of_bonding": 3, "is_polar": true, "nearest_neighbours_Å": {"Ce–I": 3.14, "In–I": 3.45, "Tl–I": 3.46}, "neighbours": {"Tl": "6 I (3 at 3.46 and 3 at 3.55 Å) [TlI₆ octahedron, angles 84 to 103°]", "Ce": "6 I (3 at 3.14 and 3 at 3.18 Å) [CeI₆ octahedron, angles 85 to 95°]", "In1": "6 I (3 at 3.45 and 3 at 3.57 Å) [InI₆ octahedron, angles 77 to 107°]", "In2": "6 I at 3.48 Å [InI₆ octahedron, angles 77 to 102°]", "I1": "1 Ce at 3.14 Å, 2 In at 3.48 and 3.57 Å and 1 Tl at 3.55 Å", "I2": "1 Ce at 3.18 Å, 2 In at 3.45 and 3.48 Å and 1 Tl at 3.46 Å"}, "lowest_mixture_of_other_formulas": [{"formula": "CeIn2I5", "space_group": "Pnma", "share_of_atoms": 0.4, "formation_energy_eV_per_atom": -1.142, "structure_is_from": "Alexandria"}, {"formula": "Tl2CeI5", "space_group": "Pnma", "share_of_atoms": 0.4, "formation_energy_eV_per_atom": -1.268, "structure_is_from": "Alexandria"}, {"formula": "InI", "space_group": "Cmcm", "share_of_atoms": 0.2, "formation_energy_eV_per_atom": -0.543, "structure_is_from": "the Materials Project"}], "energy_above_that_mixture_meV_per_atom": 39}, "structure": {"cell": {"a": 8.672, "c": 22.238}, "sites": [["Tl", "3a", 0, 0, 0], ["Ce", "3a", 0, 0, 0.4907], ["In", "3a", 0, 0, 0.2923], ["In", "3a", 0, 0, 0.8032], ["I", "9b", 0.0062, 0.3849, 0.2326], ["I", "9b", 0.0486, 0.6668, 0.0674]], "relaxed_in": "r²SCAN+U (U = 1 eV on Ce)", "before_relaxation": {"source": "a calculated one from the Alexandria database", "space_group": "R3", "cell": {"a": 8.663, "c": 22.732}, "sites": [["Tl", "3a", 0, 0, 0], ["Ce", "3a", 0, 0, 0.4924], ["In", "3a", 0, 0, 0.2967], ["In", "3a", 0, 0, 0.8051], ["I", "9b", 0.008, 0.3801, 0.2324], ["I", "9b", 0.0492, 0.6695, 0.0713]]}}, "notes_on_the_results": {"notes": ["Through its 6 I, Tl shares a face with 1 In, edges with 3 In, and corners with 6 Ce and 3 In. Through its 6 I, Ce shares a face with 1 In, edges with 3 In, and corners with 6 Tl and 3 In. Through its 6 I, In1 shares a face with 1 Ce, edges with 3 Tl, and corners with 3 Ce and 6 In (In–I–In 119 to 134°). Through its 6 I, In2 shares a face with 1 Tl, edges with 3 Ce, and corners with 3 Tl and 6 In (In–I–In 119 to 134°).", "The formation energy is relative to hcp Tl, Ce's fitted energy, tetragonal In and solid I₂.", "The magnetic order is undecided, since the lowest states are too close to rank with confidence. The spins lie 8.7 Å or more apart and hardly couple, so they would be paramagnetic at all but the lowest temperatures.", "Occupations of the f shells' natural orbitals, out of 1 for each spin, with U = 1 eV on Ce: Ce, majority 1.00, 0.04 × 3, 0.01 × 3 and minority 0.02 × 3, 0.01 × 3, 0.00.", "The band gap runs from the top of the valence bands at Γ in the minority spin to the bottom of the conduction bands at the zone-boundary point k = (0, 0.5, 1) in the other. The least direct gap within one spin lies at Γ. Here k is in the reciprocal axes of the conventional cell."]}, "run_times": {"relaxation_and_ground_state": ["The learned potential PET-MAD, first guess at the structure, which DFT may not use (10 atoms): 14 s on 4 vCPUs (Intel Xeon).", "r²SCAN+U single point, 7 runs (10 atoms): from 32 s (16 k-points, spin-polarised, light settings) to 2.0 min (25 k-points, spin-polarised) on 4 vCPUs (Intel Xeon), summing to 7.8 min.", "r²SCAN+U single point, 3 runs (20 atoms, 16 k-points, spin-polarised, light settings): 19 to 52 s each on 16 vCPUs (Intel Xeon), summing to 2.0 min.", "r²SCAN+U search for the lowest filling of the orbitals, 2 runs (10 atoms, 9 k-points, spin-polarised, light settings): 26 s to 2.4 min each on 4 vCPUs (Intel Xeon).", "r²SCAN+U relaxation, 4 runs (spin-polarised): from 1.8 min (10 atoms, 98 k-points, 2 steps) to 10 min (20 atoms, 64 k-points, 2 steps) on 16 vCPUs (Intel Xeon), summing to 18 min.", "r²SCAN+U single point with band energies, 2 runs (10 atoms, 128 k-points, spin-polarised): 72 s (bands at 25 k-points) and 95 s (bands at 44 k-points) on 16 vCPUs (Intel Xeon).", "r²SCAN+U single point with band energies (10 atoms, 16 k-points, bands at 14 k-points, spin-polarised): 2.5 min on 4 vCPUs (Intel Xeon).", "r²SCAN+U+SOC single point with band energies (10 atoms, 16 k-points, bands at 14 k-points): 4.8 min on 16 vCPUs (Intel Xeon).", "Together these used 8.3 vCPU-hours."]}}